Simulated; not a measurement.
{"formula": "Zn2MnO3", "space_group": "Cc", "property": "electric field gradients and quadrupole couplings", "method": {"name": "r²SCAN+U (U = 1.7 eV on Mn)", "program": "dft", "known_error": "In our tests on 74 crystals, none a known magnet or with a U, 83 quadrupole couplings lay typically 10% from the measured ones, but small ones can be far off, and in four salts with nearly degenerate d orbitals Fe's Mössbauer splittings were mostly 1.6 to 3 times too large."}, "notes": ["The gradients are for atoms at rest. Vzz is the tensor's principal value of largest size. A coupling is the size of eQVzz/h, for the isotope's tabulated quadrupole moment Q (Stone, IAEA, INDC(NDS)-0833, 2021). A site's number counts its element's sites in the structure's order.", "The gradients are those of the magnetic state, whose order, uneven filling of the orbitals or slight distortion can give a site a gradient or an asymmetry that the structure's symmetry forbids. Where it makes a site's atoms differ, the largest is given. An NQR line leaves out the hyperfine field of that order, which would split it.", "The remaining notes are on the crystal's structure and ground state.", "In our tests on oxides of divalent Mn or Ni, the gap in r²SCAN with a U was mostly too narrow, by up to 1.8 eV.", "r²SCAN+U can choose the wrong magnetic order, or give one to a crystal that really has none."], "caution": "Some of these results are doubtful; see the notes after them.", "structure": {"cell": {"a": 5.656, "b": 9.817, "c": 5.626, "beta": 109.21}, "sites": [["Zn", "4a", 0.0001, 0.0839, -0.0004], ["Zn", "4a", 0, 0.247, 0.5], ["Mn", "4a", 0.0005, 0.4172, 0.9979], ["O", "4a", 0.115, 0.0819, 0.371], ["O", "4a", 0.13, 0.2447, 0.8721], ["O", "4a", 0.1317, 0.4099, 0.3817]], "relaxed_in": "r²SCAN+U (U = 1.7 eV on Mn)", "starting_structure": "a calculated one from the Alexandria database"}, "values": {"sites": {"Zn1": {"Vzz_1e21_V_per_m2": -0.65, "asymmetry": 0.42, "isotope": "67Zn", "quadrupole_coupling_size_MHz": 1.91, "highest_NQR_line_MHz": 0.556}, "Zn2": {"Vzz_1e21_V_per_m2": 0.52, "asymmetry": 0.22, "isotope": "67Zn", "quadrupole_coupling_size_MHz": 1.54, "highest_NQR_line_MHz": 0.458}, "Mn": {"Vzz_1e21_V_per_m2": 0.66, "asymmetry": 0.64, "Vzz_axis": "at 49° to its shortest bond (to O)", "isotope": "55Mn", "quadrupole_coupling_size_MHz": 5.3, "highest_NQR_line_MHz": 1.49}, "O1": {"Vzz_1e21_V_per_m2": -2.1, "asymmetry": 0.15, "isotope": "17O", "quadrupole_coupling_size_MHz": 1.3, "highest_NQR_line_MHz": 0.388}, "O2": {"Vzz_1e21_V_per_m2": -2.23, "asymmetry": 0.22, "isotope": "17O", "quadrupole_coupling_size_MHz": 1.38, "highest_NQR_line_MHz": 0.411}, "O3": {"Vzz_1e21_V_per_m2": 1.98, "asymmetry": 0.99, "isotope": "17O", "quadrupole_coupling_size_MHz": 1.22, "highest_NQR_line_MHz": 0.324}}}, "ground_state": {"method": "r²SCAN+U", "program": "dft", "energy_above_hull_meV_per_atom": 19, "magnetic_order": "antiferromagnetic"}, "notes_on_the_results": {"notes": ["By Löwdin's projections, Mn's d orbitals hold 5.28 electrons, and dxy + dx²−y² − (dxz + dyz)/2 − dz² is +0.01, with z along the axis of Vzz. These counts move charge from anions to cations, so they compare only between sites with like neighbours, and to about 0.03 electron. A positive imbalance makes Vzz more positive, but uneven p orbitals, which aren't counted, often outweigh it.", "Where the asymmetry is near 1, Vzz's sign and axis say little."]}, "run_times": {"this_property": ["r²SCAN+U single point with electric field gradients (12 atoms, 294 k-points, spin-polarised): 58 s on 16 vCPUs (AMD EPYC).", "r²SCAN+U single point (12 atoms, 294 k-points, spin-polarised): 66 s on 16 vCPUs (AMD EPYC).", "Together these used 33 vCPU-minutes."]}}